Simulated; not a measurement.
{"film": "amorphous Ga–Zn oxide (Ga:Zn = 1:5)", "defect": "one H in an oxygen vacancy", "method": "Plane-wave PAW DFT in VASP 6.6.1, with the potentials In_d, Ga_d_GW, Zn, O and H, at 450 eV, in a periodic amorphous cell of about 72 metal atoms, made self-consistent at the one k-point (¼, ¼, ¼). Each run begins with a rough one in PBEsol, which in a charged cell gives a BRMIX warning, as it starts from neutral atoms. Every run is a single point at a structure that r²SCAN relaxed in our DFT code, in a cell that a learned potential had quenched. A defect's structure is a minimum from a search about one site. It needn't be the lowest there, nor its charge the stable one. The cell has one defect for about 100 O, and a uniform background cancels any charge. Its O are matched to the perfect film's by the least movement, which also names any vacant site, and a distance from the defect is from the nearest of that site and its H. r²SCAN and LAK are meta-GGAs, and HSE06 is a screened hybrid. A quadrupole coupling, as NMR sees it, is C_Q = eQV_zz/h, where V_zz is the largest principal value in size of the electric field gradient at the nucleus, with the atoms at rest and no spin. η is that tensor's asymmetry, from 0 to 1, and near 1 the sign of C_Q means little. Q is 2.85783 for ²H, −25.58 for ¹⁷O, 772 for ¹¹⁵In, 107 for ⁷¹Ga and 122 for ⁶⁷Zn, in mb (Pyykkö, Mol. Phys. 116, 1328, 2018), the last good to 8%. The cores are frozen, so their polarisation is left out. The atoms described are any H, any hydroxyl's O, the nearest metal to any H on metal and, where electrons are trapped, the nearby metal or pair of metals whose spheres gain most s electrons in r²SCAN. Beside an H, those must also match the metals that hold the electrons in our DFT code. If that leaves no O or no metal, the most changed one is added, which is that within 4 Å whose 1s level the defect moves most, up or down. In, Ga and Zn count as bonded to O within 2.65, 2.35 and 2.5 Å, and to H within 2.45, 2.2 and 2.25, and H to O within 1.3.", "film's_making": "The film is modelled by 7 cubic, periodic and stoichiometric cells of 150 atoms, with no surface and no hydrogen of their own. A learned potential cooled each from a melt, at 30 K/ps from 1,900 to 700 K, at no pressure. Most compositions were cooled more slowly, but those like this one then tend to crystallise. 1 more of this film's cells was dropped for beginning to crystallise. r²SCAN relaxed the cells to zero pressure, though a cube keeps a shear stress of about 1 GPa, and aged them: it put a vacancy (neutral, and +2) or a proton at each O, or a hydride beside each metal atom, relaxed, undid that and relaxed again, and kept any form that was over 0.04 eV lower with no O–O or metal–metal bond. A wider search can still find lower ones. A sputtered or ALD film isn't made so, and its structure may differ.", "known_errors": "Against PySCF's r²SCAN with all electrons in 11 small molecules, the gradients at In, Ga and Zn were on average 10 to 12% too small with the usual potentials, and 2 to 4% with semicore ones, which free the next s and p shells. With either they were about 4% too small at O, and 3% too large at H. In four cells of amorphous InGaZnO₄, semicore potentials raised In's by 10%, Ga's by 9% and Zn's by 4%. No value here is corrected for that. In five defects' cells with the usual potentials, a cutoff of 600 eV or four k-points moved an element's in r²SCAN by under 1% on average. No larger cell was tried, and no second code has repeated a film.", "lab_check": "Against seven measured couplings of Zn, Ga and O in crystalline oxides and hydroxides, r²SCAN's median miss was 20%, which misses our bar of 15%, LAK's 20% and HSE06's 18%. r²SCAN's were 20 to 26% too small at three Ga, 43% at the one Zn, and up to 17% too large at three O. With semicore potentials, which we tried afterwards, its median miss was 18%. We found none at In or H, or in a film.", "series": "Quadrupole couplings: single H atoms in oxygen vacancies in amorphous Ga–Zn oxide (Ga:Zn = 1:5)", "cell": {"name": "cell 4, site 96", "atoms_with_no_defect": "Ga12 Zn60 O78", "side_Å": 12.46, "film's_density_g/cm³": 5.27}, "charge": "−1", "hydrogen_is": "H on metal", "metals_about_the_vacant_site_in_the_perfect_film": "Ga2Zn", "atoms_within_4_Å_of_the_defect_or_described_below,_by_their_numbers_in_this_cell,_xyz_in_Å": "the vacant site: -0.81 -1.35 -1.66; H 149: 0.00 0.00 0.00; Ga 9: -2.31 -1.26 -2.16; Zn 54: -1.14 1.27 0.33; Zn 20: 1.63 -0.62 -0.25; Ga 5: -0.11 -0.50 -3.08; Zn 16: -0.66 -3.42 -0.21; O 97: 2.27 0.66 1.17; O 143: 1.40 0.23 -2.23; O 72: -2.05 0.24 1.71; O 73: -3.26 -1.86 -0.64; O 125: -2.50 -2.31 -3.70; O 87: -0.82 2.38 -1.37; O 96: 1.08 -2.70 0.26; O 115: 0.74 -1.75 -4.20; O 78: -3.22 0.32 -2.58; Zn 57: 1.07 2.16 -1.96; O 147: -0.06 2.08 2.33; Zn 26: 1.55 2.44 1.27; Zn 50: -2.62 -1.48 1.17; Zn 47: -0.67 0.41 3.18; Zn 14: -1.01 -2.69 -4.80; Zn 40: 0.65 -2.53 2.24; O 146: -0.78 0.82 -4.35; O 127: -1.19 -2.88 1.54; O 108: -1.70 -4.69 -1.10; Zn 56: -1.91 1.74 -2.94; Ga 2: 1.40 -3.38 -3.65; O 75: 0.83 -0.81 3.43; O 117: -0.19 -4.26 -3.74; Ga 10: 2.49 -0.20 2.75; O 93: 3.58 -1.19 -0.55; O 81: -2.30 2.95 0.91; O 83: 1.98 3.28 -0.53", "about_this_form": ["A wider search in r²SCAN has since found a lower form at this site and charge.", "Its H is bonded as at charge +1, and metals nearby trap the two further electrons. Except in Ga-rich films with no In, such forms nearly always lie over their site's form at +1 in HSE06, even with the Fermi level at the conduction edge."], "nuclei": [{"nucleus": "²H of atom 149", "is": "an H on metal", "neighbours_(and_how_many_O_each_metal_has)": "Zn at 1.74 Å (4 O), Zn at 1.76 Å (4 O); nearest O at 2.64 and 2.65 Å", "C_Q_MHz": {"r²SCAN": 0.061, "LAK": 0.062, "HSE06": 0.065}, "η": {"r²SCAN": 0.08, "LAK": 0.07, "HSE06": 0.08}}, {"nucleus": "¹⁷O of atom 72", "is": "the most changed O within 4 Å", "neighbours_(and_how_many_O_each_metal_has)": "Zn at 1.88 Å (4 O), Zn at 1.95 Å (4 O), Zn at 1.99 Å (4 O), Zn at 2.02 Å (4 O)", "from_the_defect_Å": 2.68, "in_the_perfect_film": "Zn at 1.86 Å (3 O), Zn at 1.90 Å (4 O), Zn at 2.05 Å (4 O), Zn at 2.08 Å (4 O)", "moved_from_there_Å": 0.16, "in_the_perfect_film_in_r²SCAN": {"C_Q_MHz": 2.78, "η": 0.89}, "C_Q_MHz": {"r²SCAN": 2.34, "LAK": 2.14, "HSE06": 2.39}, "η": {"r²SCAN": 0.52, "LAK": 0.59, "HSE06": 0.47}}, {"nucleus": "⁶⁷Zn of atom 54", "is": "the nearest metal to an H on metal", "neighbours": "O at 1.95, 2.05, 2.12 and 2.42 Å; H at 1.74 Å; nearest metal Ga at 2.96 Å", "from_the_defect_Å": 1.74, "in_the_perfect_film": "O at 1.86, 1.91 and 2.02 Å; nearest metal Ga at 2.92 Å", "moved_from_there_Å": 0.36, "in_the_perfect_film_in_r²SCAN": {"C_Q_MHz": 40.3, "η": 0.99}, "C_Q_MHz": {"r²SCAN": 38.7, "LAK": 40.1, "HSE06": 39.5}, "η": {"r²SCAN": 0.3, "LAK": 0.28, "HSE06": 0.32}}, {"nucleus": "⁷¹Ga of atom 5", "is": "a metal with a share of the trapped electrons", "neighbours": "O at 1.88, 1.88 and 1.95 Å; nearest metal Ga at 2.50 Å", "from_the_defect_Å": 1.79, "in_the_perfect_film": "O at 1.84, 1.86, 1.88 and 1.88 Å; nearest metal Zn at 2.95 Å", "moved_from_there_Å": 0.19, "s_electrons_gained_in_r²SCAN": 0.09, "in_the_perfect_film_in_r²SCAN": {"C_Q_MHz": 7.4, "η": 0.54}, "C_Q_MHz": {"r²SCAN": -17.1, "LAK": -18.5, "HSE06": -17.9}, "η": {"r²SCAN": 0.33, "LAK": 0.3, "HSE06": 0.31}}, {"nucleus": "⁷¹Ga of atom 9", "is": "a metal with a share of the trapped electrons", "neighbours": "O at 1.87, 1.87 and 1.89 Å; nearest metal Ga at 2.50 Å", "from_the_defect_Å": 1.58, "in_the_perfect_film": "O at 1.83, 1.84, 1.84 and 1.86 Å; nearest metal Ga at 3.00 Å", "moved_from_there_Å": 0.34, "s_electrons_gained_in_r²SCAN": 0.07, "in_the_perfect_film_in_r²SCAN": {"C_Q_MHz": -13.4, "η": 0.82}, "C_Q_MHz": {"r²SCAN": -12.1, "LAK": -12.9, "HSE06": -12.8}, "η": {"r²SCAN": 0.45, "LAK": 0.49, "HSE06": 0.47}}], "other_atoms_within_4_Å": {"columns": "the atom (and its neighbours), its distance from the defect in Å, C_Q in MHz in the perfect film in r²SCAN, the same here in r²SCAN, LAK and HSE06, and η here in r²SCAN", "rows": ["Zn 20 (4 O and 1 H, was 4 O) 1.76 8.0 15.3 15.7 15.7 0.96", "Zn 16 (3 O, was 4 O) 2.53 22.4 45.5 46.2 46.7 0.52", "O 97 (GaZn2) 2.64 5.27 4.87 4.62 5.00 0.36", "O 143 (GaZn3) 2.64 -0.91 -0.78 -0.71 -0.88 0.61", "O 73 (GaZn2) 2.71 4.79 5.47 5.09 5.62 0.48", "O 125 (GaZn2) 2.82 5.32 4.77 4.37 4.96 0.66", "O 87 (Zn4) 2.86 -1.56 1.27 1.24 -1.31 0.95", "O 96 (Zn4) 2.92 -2.57 2.59 2.60 2.60 0.89", "O 115 (Ga2Zn) 3.00 -3.52 -3.56 -3.37 -3.74 0.48", "O 78 (Ga2Zn) 3.07 4.92 4.55 4.16 4.75 0.89", "Zn 57 (4 O) 3.10 -8.0 -7.8 -8.0 -8.0 0.89", "O 147 (GaZn3, was GaZn2) 3.13 4.04 3.92 3.70 4.05 0.03", "Zn 26 (4 O) 3.16 18.3 15.0 15.3 15.1 0.18", "Zn 50 (4 O) 3.23 17.8 22.3 22.7 22.7 0.62", "Zn 47 (4 O) 3.28 23.8 23.6 24.2 23.9 0.07", "Zn 14 (4 O) 3.42 24.2 26.0 26.5 26.6 0.87", "Zn 40 (4 O) 3.44 -17.4 -16.9 -17.2 -17.6 0.84", "O 146 (GaZn3) 3.46 3.28 2.54 2.37 2.65 0.91", "O 127 (Zn4) 3.47 2.34 -1.58 -1.47 -1.61 0.68", "O 108 (GaZn2) 3.50 5.66 5.81 5.35 6.00 0.26", "Zn 56 (4 O) 3.52 -13.4 11.4 11.6 11.7 0.50", "Ga 2 (4 O) 3.60 -15.5 -15.4 -15.3 -16.0 0.45", "O 75 (GaZn3) 3.62 -0.89 -1.26 -1.18 -1.33 0.23", "O 117 (Ga2Zn) 3.64 5.30 5.11 4.77 5.29 0.75", "Ga 10 (4 O) 3.71 11.1 12.2 12.1 12.8 0.23", "O 93 (Zn4) 3.81 -1.72 -1.67 -1.68 -1.67 0.63", "O 81 (Ga2Zn2, was Ga2Zn) 3.85 -4.66 -4.56 4.39 -4.75 1.00", "O 83 (Zn4) 3.87 -1.52 -1.45 -1.41 -1.47 0.79"]}, "run_times": ["r²SCAN ground state, with core levels and field gradients, in VASP, 2 runs (150 atoms): 443 to 489 s each on 16 vCPUs (AMD EPYC).", "LAK ground state, with core levels and field gradients, in VASP (150 atoms): 585 s on 16 vCPUs (AMD EPYC).", "HSE06 ground state, with core levels and field gradients, in VASP (150 atoms): 3,779 s on 16 vCPUs (AMD EPYC)."]}